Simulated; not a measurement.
{"formula": "LaSc", "space_group": "Cmcm", "property": "plasma frequency and Fermi velocity", "method": {"name": "r²SCAN", "program": "The DFT code and BoltzTraP2 26.3.1", "known_error": "In our tests on 28 metals, its plasma frequencies missed the measured ones by 13% in the median and were mostly too high, most of all in the magnets Fe and FeSn, at 1.7 and 2.6 times the measured."}, "notes": ["BoltzTraP2 interpolated the bands from 3604 irreducible k-points. The sums over the Fermi surface are at 300 K, without spin–orbit coupling, averaged over magnetic domains. The plasma frequency is Drude's, unscreened. All electrons are taken to have one mean free path λ, which isn't calculated. Correlations that make electrons heavier are left out.", "These are the figures of the magnetic order that is given, and can change much with that order.", "The remaining notes are on the crystal's structure and ground state.", "r²SCAN can give a metal moments that are too large, or that the real one lacks, and can choose the wrong order."], "caution": "The crystal's structure or ground state is in some doubt; see the notes after the results.", "structure": {"cell": {"a": 3.48, "b": 13.4, "c": 5.464}, "sites": [["La", "4c", 0, 0.1643, 0.25], ["Sc", "4c", 0, 0.4386, 0.25]], "relaxed_in": "r²SCAN", "starting_structure": "a calculated one from the Alexandria database"}, "values": {"plasma_frequency_eV": 1.29, "rms_fermi_velocity_1e5_m_per_s": 1.99, "resistivity_times_mean_free_path_1e-16_ohm_m2": 63.3, "lowest_plasma_frequency_eV": 0.97, "highest_plasma_frequency_eV": 1.5, "resistivity_times_mean_free_path_along_best_axis_1e-16_ohm_m2": 47.9, "resistivity_times_mean_free_path_along_worst_axis_1e-16_ohm_m2": 101}, "ground_state": {"method": "r²SCAN", "program": "dft", "energy_above_hull_meV_per_atom": 70, "magnetic_order": "antiferromagnetic"}, "notes_on_the_results": {"notes": ["The plasma frequency is 1.50 eV along a, 1.33 along c and 0.97 along b, with a root mean square of 1.29. On their own k-mesh, these sums have 0.51 states per eV and atom at the Fermi level.", "The resistivity times λ is 47.9 × 10⁻¹⁶ Ω m² along a, 60.2 along c and 101 along b, with a harmonic mean of 63.3.", "The remaining notes are on the crystal's structure and ground state.", "In its magnetic order, a distortion strains the crystal by up to 0.2% and shifts atoms by up to 0.02 Å, which is averaged out in the structure that is given."]}, "run_times": {"this_property": ["r²SCAN single point with band energies, 11 runs (8 atoms, 960 k-points, spin-polarised): from 70 s (bands at 172 k-points) to 4.7 min (bands at 901 k-points) on 16 vCPUs, summing to 22 min.", "BoltzTraP2, band interpolation and Boltzmann transport, 3 runs (8 atoms, 18 bands): from 3 s (172 irreducible k-points) to 11 s (1,234 irreducible k-points) on 4 vCPUs (AMD EPYC), summing to 18 s.", "BoltzTraP2, band interpolation and Boltzmann transport (8 atoms, 18 bands, 3,604 irreducible k-points): 36 s on 32 vCPUs (AMD EPYC).", "Together these used 6.2 vCPU-hours."]}}